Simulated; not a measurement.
{"material": "amorphous SiO₂/largely crystalline HfO₂ with an oxide layer of 50% Po and 50% Y, at 3.6×10¹⁴ cations/cm²", "family": "thinner and thicker dipole layers between amorphous silica and largely crystalline hafnia", "design": {"dopant": "Y", "codopant": "Po", "share": 50, "cations": 4}, "added_cations_1e14_per_cm2": {"Po": 1.81, "Y": 1.81}, "method": "Learned potentials made this structure. NEP89 quenched the two films, and PET-MAD relaxed them, and then, with every mass set to 25 u, melted the middle of the stack at 5000 K, held it at 3200 K for 4.5 ps, cooled it to 1400 K in 9 ps and then to 100 K, and relaxed it. r²SCAN at 500 eV (PAW, Γ point, dipole correction) then relaxed it for up to 12 steps, towards 0.12 eV/Å. Atoms tagged 0 stayed where the potentials put them, and those tagged 2 moved as one body. The undoped stacks' and crystalline oxides' values were calculated beforehand in the DFT code, with the same PAW files. A threshold shift is the vacuum step of a blank, which is the same stack with a layer of HfO₂, less this stack's. The blank's layer has as many cations as this one. What HSE06 adds to the blank is taken from a blank with eight. No cell was tested for whether bonds still join the silica to the hafnia.", "check_against_measurements": "At this dose the method failed its check. With La, Al and Y, mean shifts from the blank were 0.165 V off, where predicting no shift gives 0.166, though the three came out in the measured order. From the stack with no layer, which wasn't the check's zero, they were 0.05 V off. The measured values were interpolated or scaled from other doses, and the other elements and quantities are unchecked at this one. No measured shift was compared for Po. Measured with Y alone, in other stacks: −0.14 V for 0.1 nm of its oxide, and −0.22 V for 0.7 nm (Zheng et al., IEEE Transactions on Electron Devices, 2022).", "limits": "There is no silicon channel, gate metal or fixed charge, and the layer was put at the interface by hand. The potentials have no explicit long-range electrostatics. PET-MAD's energies favour large dipoles more than r²SCAN's do, so it probably exaggerates differences between layers. The slab's free faces can set its gap. The melt's height is fixed by an assumed volume for each oxide, which the added thickness mostly repeats.", "note": "This is one small glass. Its step scatters from glass to glass by 0.6 to 1.2 V, depending on the layer, so only the mean of many is a prediction. A state's shares are as the DFT code divides it among the atoms, and another division would give other shares.", "zero_of_the_shifts": "The blank only adds HfO₂ to HfO₂, which should shift nothing, yet its vacuum step lies 0.21 ± 0.05 V from that of the stack with no layer, for an unknown cause. So the zero of these shifts is unsure by about that much, and those from the blank were mostly more negative than the measured ones.", "threshold_shift_of_all_cells_V": {"mean": -0.517, "standard_error": 0.073, "cells": 127, "mean_from_the_stack_with_no_layer": -0.297}, "r2SCAN": {"vacuum_step_hafnia_less_silica_eV": -1.653, "slab_gap_eV": 4.01, "highest_filled_state_shares": {"O": 0.93, "Si": 0.02, "Hf": 0.03, "Po": 0.02, "Y": 0.0}, "lowest_empty_state_shares": {"O": 0.49, "Si": 0.01, "Hf": 0.14, "Po": 0.34, "Y": 0.02}, "threshold_shift_V": 0.654, "largest_force_left_eV_per_angstrom": 0.87, "dopants": {"Po": {"effective_coordination_number": 4.08, "oxygen_bond_angstrom": 2.121, "share_of_its_oxygens_on_Si": 0.11, "share_of_its_oxygens_on_Hf": 0.89}, "Y": {"effective_coordination_number": 4.13, "oxygen_bond_angstrom": 2.208, "share_of_its_oxygens_on_Si": 0.57, "share_of_its_oxygens_on_Hf": 0.43}}, "Si_O_Si_bridges": 45, "oxygens_on_one_Si": 6, "O_O_bonds": 0}, "structure_from_the_learned_potentials": {"cell_angstrom": [10.5, 10.5, 28.0], "elements": "O O Si O O O O Si Si O O Si O O O Si O O Si Si Si O O Si O O O Si O O Si Si O O O O O Si Si O O O Si Si O O Si O O Si O O O O O O O O O Si O Si Si O O O O Si Si O O Si O Hf O Hf O Hf Hf O O Hf Hf O O O O Hf O O O O O O O Hf O Hf O Hf O Hf O O Hf O O Hf O O O Hf O Hf O O O O O Hf O O O Hf O O O O Hf Hf O Hf Hf Hf O O O Hf O O O O O Hf O O O O Po O O O Po Y Y", "tags": "01110100010100111001001000001100110001001010111011101010000110101111011111221112112122221122211211111212211122222222111112111212122112122221122211111111111", "positions_angstrom": [[2.293, 9.936, 7.286], [7.793, 0.556, 10.325], [5.232, 8.055, 11.903], [2.59, 5.739, 10.733], [10.026, 10.475, 7.492], [9.064, 7.125, 12.436], [7.614, 9.796, 6.183], [3.198, 8.731, 6.692], [0.568, 2.601, 8.759], [4.253, 1.538, 12.713], [9.346, 1.275, 5.395], [4.014, 0.291, 11.656], [1.461, 1.271, 8.767], [9.196, 4.045, 5.526], [4.723, 4.17, 12.945], [6.471, 6.282, 9.888], [5.094, 7.56, 17.695], [6.15, 9.936, 8.338], [1.002, 10.329, 8.186], [6.286, 4.44, 12.393], [3.392, 6.002, 7.568], [3.493, 7.612, 7.845], [6.932, 5.667, 13.28], [0.441, 7.893, 5.892], [5.853, 1.203, 6.377], [0.282, 7.858, 7.533], [1.754, 5.787, 7.635], [6.083, 5.442, 6.834], [8.043, 6.522, 10.144], [5.054, 0.415, 10.455], [0.398, 6.431, 8.344], [9.341, 2.633, 6.315], [6.087, 5.004, 10.841], [3.588, 3.247, 10.774], [2.081, 8.043, 5.62], [0.166, 2.857, 7.217], [4.703, 9.292, 6.21], [2.894, 4.382, 9.854], [6.062, 10.117, 6.722], [10.09, 9.16, 5.31], [7.115, 3.117, 12.62], [6.029, 2.026, 8.837], [2.508, 6.78, 11.985], [9.2, 10.286, 6.086], [1.181, 9.275, 9.395], [1.434, 3.812, 9.386], [1.266, 9.592, 10.957], [9.614, 5.577, 7.748], [10.291, 10.254, 11.199], [3.63, 3.078, 12.41], [9.867, 2.157, 9.818], [6.267, 6.156, 8.277], [1.981, 6.189, 13.4], [4.55, 5.86, 6.367], [2.433, 0.191, 11.318], [10.116, 6.56, 5.38], [7.469, 5.895, 6.06], [5.995, 3.833, 6.838], [8.076, 2.392, 7.295], [6.347, 0.584, 9.521], [5.549, 7.57, 10.376], [9.087, 5.544, 6.171], [9.287, 1.048, 10.9], [3.85, 4.76, 8.538], [1.745, 8.188, 11.668], [9.754, 4.81, 11.577], [6.639, 8.147, 12.63], [9.381, 6.251, 11.031], [6.465, 2.39, 7.32], [9.306, 1.707, 12.384], [0.086, 6.645, 9.927], [7.683, 7.126, 13.336], [6.407, 4.825, 18.953], [8.006, 0.704, 18.503], [4.659, 0.445, 20.68], [8.151, 1.707, 22.259], [6.505, 10.31, 14.866], [1.242, 5.589, 18.51], [1.054, 0.486, 18.464], [6.397, 2.858, 22.688], [0.906, 4.399, 16.925], [4.942, 0.996, 15.245], [9.897, 4.293, 21.157], [8.139, 4.512, 17.004], [4.658, 5.695, 20.675], [9.904, 0.416, 22.633], [1.148, 0.45, 20.676], [4.653, 6.954, 22.256], [1.092, 9.34, 17.148], [9.605, 3.06, 14.924], [9.906, 8.108, 22.686], [8.154, 8.423, 20.873], [4.656, 8.422, 20.868], [4.463, 9.409, 12.331], [2.374, 6.85, 16.195], [4.652, 1.707, 22.259], [6.374, 9.921, 19.037], [4.542, 5.808, 18.535], [7.75, 7.636, 14.874], [6.379, 3.336, 17.149], [4.709, 10.004, 16.82], [1.148, 1.708, 22.258], [3.024, 9.754, 18.962], [1.148, 3.174, 20.866], [1.15, 6.958, 22.253], [8.162, 9.833, 16.924], [2.94, 4.495, 19.008], [8.295, 5.772, 18.53], [6.408, 0.417, 22.631], [4.651, 3.169, 20.864], [2.9, 5.665, 22.618], [9.904, 9.545, 21.16], [8.147, 5.7, 20.676], [2.899, 4.288, 21.154], [8.148, 3.174, 20.868], [1.142, 5.698, 20.673], [2.186, 3.254, 13.037], [0.85, 1.706, 16.746], [6.068, 2.651, 15.158], [9.675, 8.575, 17.42], [2.762, 7.016, 18.669], [2.901, 8.105, 22.684], [2.986, 1.37, 15.174], [4.732, 0.625, 18.61], [9.894, 4.461, 19.019], [6.402, 5.665, 22.632], [4.839, 4.785, 16.829], [6.401, 8.107, 22.69], [3.244, 8.428, 17.287], [6.407, 9.54, 21.162], [8.159, 0.45, 20.677], [9.76, 3.114, 17.002], [6.525, 8.607, 16.205], [6.4, 4.292, 21.159], [6.409, 1.996, 18.782], [9.899, 2.859, 22.686], [2.901, 0.416, 22.626], [8.153, 6.955, 22.26], [2.9, 2.857, 22.684], [9.828, 1.686, 18.623], [7.826, 7.435, 17.523], [1.153, 8.425, 20.862], [9.898, 5.666, 22.628], [2.904, 9.541, 21.159], [10.17, 6.894, 18.338], [4.728, 2.013, 17.059], [7.993, 1.963, 16.802], [4.587, 7.947, 15.223], [3.672, 6.155, 14.81], [4.112, 6.971, 12.438], [9.786, 9.685, 19.029], [2.734, 1.684, 18.456], [2.625, 2.773, 16.643], [7.892, 1.844, 14.216], [0.052, 3.483, 12.986]]}, "structure_after_r2SCAN": {"cell_angstrom": [10.5, 10.5, 28.0], "elements": "O O Si O O O O Si Si O O Si O O O Si O O Si Si Si O O Si O O O Si O O Si Si O O O O O Si Si O O O Si Si O O Si O O Si O O O O O O O O O Si O Si Si O O O O Si Si O O Si O Hf O Hf O Hf Hf O O Hf Hf O O O O Hf O O O O O O O Hf O Hf O Hf O Hf O O Hf O O Hf O O O Hf O Hf O O O O O Hf O O O Hf O O O O Hf Hf O Hf Hf Hf O O O Hf O O O O O Hf O O O O Po O O O Po Y Y", "tags": "01110100010100111001001000001100110001001010111011101010000110101111011111221112112122221122211211111212211122222222111112111212122112122221122211111111111", "positions_angstrom": [[2.293, 9.936, 7.286], [7.776, 0.526, 10.302], [5.208, 8.008, 12.008], [2.616, 5.86, 10.527], [10.026, 10.475, 7.492], [9.106, 7.091, 12.312], [7.614, 9.796, 6.183], [3.198, 8.731, 6.692], [0.568, 2.601, 8.759], [4.12, 1.512, 12.646], [9.346, 1.275, 5.395], [3.974, 0.241, 11.576], [1.461, 1.271, 8.767], [9.196, 4.045, 5.526], [4.68, 4.209, 12.841], [6.461, 6.361, 9.871], [4.193, 7.354, 17.535], [6.15, 9.936, 8.338], [1.002, 10.329, 8.186], [6.262, 4.416, 12.269], [3.392, 6.002, 7.568], [3.493, 7.612, 7.845], [7.102, 5.484, 13.216], [0.441, 7.893, 5.892], [5.853, 1.203, 6.377], [0.282, 7.858, 7.533], [1.754, 5.787, 7.635], [6.083, 5.442, 6.834], [8.036, 6.589, 10.055], [5.051, 0.412, 10.434], [0.398, 6.431, 8.344], [9.341, 2.633, 6.315], [6.046, 5.074, 10.782], [3.457, 3.274, 10.779], [2.081, 8.043, 5.62], [0.166, 2.857, 7.217], [4.703, 9.292, 6.21], [2.85, 4.422, 9.809], [6.062, 10.117, 6.722], [10.09, 9.16, 5.31], [6.875, 2.957, 12.31], [6.029, 2.026, 8.837], [2.36, 6.748, 11.877], [9.2, 10.286, 6.086], [1.14, 9.259, 9.378], [1.394, 3.837, 9.371], [1.198, 9.577, 10.936], [9.614, 5.577, 7.748], [10.249, 10.272, 11.174], [3.555, 3.094, 12.392], [9.846, 2.149, 9.775], [6.267, 6.156, 8.277], [1.729, 5.902, 13.06], [4.55, 5.86, 6.367], [2.414, 0.134, 11.248], [10.116, 6.56, 5.38], [7.469, 5.895, 6.06], [5.995, 3.833, 6.838], [8.076, 2.392, 7.295], [6.343, 0.582, 9.503], [5.575, 7.636, 10.45], [9.087, 5.544, 6.171], [9.258, 1.065, 10.859], [3.85, 4.76, 8.538], [1.626, 8.194, 11.677], [9.578, 4.716, 11.426], [6.604, 7.962, 12.803], [9.342, 6.207, 10.936], [6.465, 2.39, 7.32], [9.218, 1.733, 12.326], [0.099, 6.612, 9.923], [7.817, 6.982, 13.332], [5.609, 4.514, 18.536], [7.38, 0.394, 18.11], [3.874, 0.131, 20.257], [7.366, 1.393, 21.836], [5.766, 9.962, 14.857], [0.437, 5.276, 18.158], [0.221, 0.135, 18.069], [5.612, 2.544, 22.265], [0.304, 4.085, 16.571], [4.329, 0.738, 14.782], [9.112, 3.978, 20.734], [7.407, 4.258, 16.62], [3.874, 5.381, 20.252], [9.119, 0.102, 22.21], [0.363, 0.136, 20.252], [3.868, 6.64, 21.833], [0.341, 8.996, 16.709], [9.108, 3.067, 14.657], [9.122, 7.794, 22.263], [7.37, 8.109, 20.45], [3.871, 8.108, 20.444], [4.513, 9.449, 12.374], [2.124, 6.686, 15.684], [3.867, 1.393, 21.836], [5.59, 9.573, 18.456], [3.724, 5.512, 18.155], [8.357, 7.446, 14.795], [5.712, 3.016, 16.753], [3.757, 9.673, 16.472], [0.364, 1.393, 21.835], [2.168, 9.499, 18.639], [0.363, 2.86, 20.443], [0.365, 6.644, 21.83], [7.508, 9.588, 16.576], [2.188, 4.206, 18.613], [7.513, 5.522, 18.129], [5.623, 0.102, 22.208], [3.866, 2.855, 20.441], [2.116, 5.351, 22.195], [9.119, 9.23, 20.736], [7.362, 5.386, 20.253], [2.115, 3.974, 20.731], [7.364, 2.859, 20.445], [0.358, 5.384, 20.25], [2.18, 3.224, 13.185], [0.017, 1.342, 16.314], [5.529, 2.386, 14.782], [8.89, 8.164, 16.654], [1.851, 6.716, 18.286], [2.116, 7.791, 22.261], [2.294, 0.788, 14.803], [3.933, 0.399, 18.178], [9.121, 4.171, 18.608], [5.617, 5.351, 22.209], [4.157, 4.547, 16.381], [5.616, 7.792, 22.266], [2.286, 8.193, 17.025], [5.622, 9.226, 20.739], [7.374, 0.135, 20.254], [9.097, 2.917, 16.738], [5.6, 8.508, 16.392], [5.615, 3.978, 20.736], [5.679, 1.65, 18.347], [9.114, 2.545, 22.263], [2.116, 0.102, 22.203], [7.368, 6.641, 21.837], [2.115, 2.542, 22.261], [9.13, 1.466, 18.336], [6.98, 7.2, 17.265], [0.368, 8.11, 20.439], [9.113, 5.352, 22.205], [2.119, 9.226, 20.736], [9.379, 6.544, 17.743], [4.013, 1.753, 16.587], [7.399, 1.722, 16.435], [5.02, 7.191, 14.983], [3.55, 5.783, 14.612], [3.935, 7.028, 12.403], [9.059, 9.393, 18.575], [1.983, 1.354, 17.94], [1.84, 2.282, 16.107], [7.546, 1.779, 13.946], [-0.1, 3.565, 12.948]]}, "run_times": ["melt and quench of 2 cells with the learned potential PET-MAD, 64 runs (155 atoms): 2,011 to 4,575 s each on 4 vCPUs (AMD EPYC, Intel Xeon).", "r²SCAN relaxation, 128 runs (155 atoms): 317 to 1,698 s each on 16 vCPUs (AMD EPYC, Intel Xeon).", "HSE06 single point, 4 runs (155 atoms): 602 to 861 s each on 16 vCPUs (AMD EPYC)."]}